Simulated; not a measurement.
{"formula": "Mn2GaCr3Se8", "space_group": "R-3m", "property": "surface energy and band edges", "of": {"face": "(0 1 -1 2)", "terminations": ["Mn, with 2 Se at 1.21 Å and GaCr at 1.33 Å beneath it as cut", "2 Se, with 2 Cr at 0.10 Å beneath it as cut"]}, "method": {"name": "r²SCAN on a slab", "program": "dft"}, "notes": ["Those differ slightly, which adds to the error of any difference between the runs, and can by itself fail a check.", "The cut breaks 5.3 Cr–Se (2.55 to 2.56 Å), 3.5 Mn–Se (2.50 to 2.54 Å) and 1.8 Ga–Se (2.59 Å) bonds per nm², for the two new faces together.", "The slab's two sides differ, so its energy and stress are their means, and any pair of numbers is in the order of the terminations.", "The slab is bare and stoichiometric. A learned potential (PET-OMat) chose its cut.", "The remaining notes are on the crystal's structure and ground state.", "r²SCAN can choose the wrong magnetic order, or give one to a crystal that really has none."], "caution": "Some of these results are doubtful; see the notes after them.", "structure": {"cell": {"a": 7.552, "c": 18.51}, "sites": [["Mn", "6c", 0, 0, 0.3757], ["Ga", "3a", 0, 0, 0], ["Cr", "9d", 0.5, 0, 0.5], ["Se", "6c", 0, 0, 0.2387], ["Se", "18h", 0.1536, 0.8464, 0.0881]], "relaxed_in": "r²SCAN", "starting_structure": "a calculated one, made by putting other elements into a structure from the Materials Project or the Crystallography Open Database and relaxing it with the learned potential PET-OMat", "slab": {"atoms": 84, "thickness_A": 16.0, "surface_cell": {"a": 7.55, "b": 15.11, "gamma": 90.0}}}, "values": {"mean_surface_energy_J_per_m2": null, "ionisation_energy_eV": null, "electron_affinity_eV": null}, "ground_state": {"method": "r²SCAN", "program": "dft", "energy_above_hull_meV_per_atom": 32, "magnetic_order": "antiferromagnetic"}, "notes_on_the_results": {"notes": ["As cut, the slab has an electric field inside, from a polar cut or from charge that passes between its sides, and it wasn't relaxed. Another termination of this face needn't have one. Such a field tilts a slab's levels, and makes its energy depend on its thickness. So its figures are unreliable, and none is given as a value.", "The remaining notes are on the crystal's structure and ground state.", "Without a U, the gap in r²SCAN of a compound with moments on an open d shell can be several times too narrow."], "on_the_method": {"known_error": "None applies, since it gives no value."}}, "run_times": {"this_property": ["The learned potential PET-OMat, first guess at the structure, which DFT may not use (28 atoms): 10 s on 4 vCPUs (AMD EPYC).", "The learned potential PET-OMat, screening and relaxations of candidate slabs, 6 runs: from 9 s (at most 96 atoms) to 4.8 min (at most 96 atoms, 7 faces) on 16 vCPUs, summing to 16 min.", "r²SCAN relaxation in a fixed cell (56 atoms, 6 k-points, spin-polarised, cell with vacuum, 6 steps): 11 s on one H100 GPU.", "r²SCAN single point, 2 runs (spin-polarised): 6 s (56 atoms, 12 k-points, cell with vacuum) and 8 s (28 atoms, 416 k-points) on one H100 GPU.", "r²SCAN single point, 2 runs (spin-polarised): 59 s (56 atoms, 36 k-points) and 2.0 min (28 atoms, 504 k-points) on 16 vCPUs (AMD EPYC).", "r²SCAN relaxation in a fixed cell, 5 runs (spin-polarised, cell with vacuum): from 2.6 min (84 atoms, 4 k-points, 7 steps) to 16 min (112 atoms, 3 k-points, 8 steps) on 16 vCPUs, summing to 41 min.", "r²SCAN relaxation in a fixed cell, 2 runs (10 k-points, spin-polarised, cell with vacuum): 19 min (112 atoms, 5 steps) and 25 min (168 atoms, 6 steps) on 32 vCPUs (Intel Xeon).", "r²SCAN single point, 5 runs (spin-polarised, cell with vacuum): from 8.9 min (168 atoms, 8 k-points) to 20 min (168 atoms, 24 k-points) on 32 vCPUs (Intel Xeon), summing to 69 min.", "r²SCAN single point, 9 runs (spin-polarised): from 23 s (28 atoms, 81 k-points) to 4.7 min (140 atoms, 9 k-points, cell with vacuum) on 16 vCPUs, summing to 22 min.", "HSE06 single point with band energies (28 atoms, 16 k-points, bands at 2 k-points, spin-polarised): 69 s on 32 vCPUs (AMD EPYC).", "PBEsol+U single point, 6 runs (28 atoms, 4 k-points, spin-polarised): 11 to 31 s each on 4 vCPUs, summing to 1.7 min.", "PBEsol+U search for the lowest filling of the orbitals (28 atoms, 4 k-points, spin-polarised, light settings): 7 s on 4 vCPUs (AMD EPYC 9R05).", "HSE06 single point with band energies (28 atoms, 16 k-points, bands at 2 k-points, spin-polarised): 3.0 min on 32 vCPUs (AMD EPYC).", "r²SCAN single point with band energies (28 atoms, 16 k-points, bands at 1 k-point, spin-polarised): 32 s on 4 vCPUs (Intel Xeon).", "r²SCAN single point with band energies, 2 runs (spin-polarised): 11 s (28 atoms, 32 k-points, bands at 1 k-point) and 20 min (140 atoms, 9 k-points, bands at 14 k-points, cell with vacuum) on 16 vCPUs (AMD EPYC).", "HSE06 single point (56 atoms, 6 k-points, spin-polarised, cell with vacuum): 47 min on 16 vCPUs (Intel Xeon).", "r²SCAN single point, out of memory, 2 runs (168 atoms, 24 k-points, spin-polarised, cell with vacuum): 11 to 14 s each on 16 vCPUs (AMD EPYC).", "Together these used 103 vCPU-hours and 26 s of an H100.", "These runs were for 6 cuts of its faces together."]}}